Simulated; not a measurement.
{"series": "Pb adatoms on faces of Al", "what_changes": "the face", "about": "These values are gathered from the members' own records, and the series may have further members that aren't given here. A pair of members is compared in the methods that have both. The methods disagree on it if two put it in opposite orders, each by more than any stated margin, and it's otherwise too close to tell if one is within that margin. Signs are counted likewise. A percentage is null where the mean size is within the margin. Agreement between methods doesn't show that they're right.", "quantities": [{"quantity": "barrier for hopping, in the easiest direction, in eV", "methods_and_checks": ["Plane-wave PAW in the DFT code. Sites and paths were searched on a learned potential that was corrected to each member's first method, and were converged in every semilocal one, while any hybrid's values are single points. A barrier for hopping is the highest saddle on the lowest route that was found from the adatom's lowest site to a copy of it, less that site's energy. On flat faces, mostly of metals, r²SCAN+rVV10's barriers have a median error of 26% against 87 measurements, which misses our mark of 20%."], "members": [{"member": "Al(100)", "r²SCAN+rVV10": 0.543, "PBEsol": 0.507, "RPBE": 0.458}, {"member": "Al(110)", "r²SCAN+rVV10": 0.611, "PBEsol": 0.569, "RPBE": 0.527}, {"member": "Al(111)", "r²SCAN+rVV10": 0.032, "PBEsol": 0.024, "RPBE": 0.034}], "agreement": {"margin": 0.02, "all methods": {"on_each_member's_sign": {"agree": 3, "disagree": 0}, "on_each_pair's_order": {"agree": 3, "disagree": 0}}, "PBEsol against r²SCAN+rVV10": {"on_each_member's_sign": {"agree": 3, "disagree": 0}, "on_each_pair's_order": {"agree": 3, "disagree": 0}, "mean_difference": -0.0287, "mean_absolute_difference_as_percent_of_the_mean_size": 7.3, "mean_absolute_difference_in_changes_between_members_as_percent_of_their_mean_size": 5.9}, "RPBE against r²SCAN+rVV10": {"on_each_member's_sign": {"agree": 3, "disagree": 0}, "on_each_pair's_order": {"agree": 3, "disagree": 0}, "mean_difference": -0.0557, "mean_absolute_difference_as_percent_of_the_mean_size": 14.4, "mean_absolute_difference_in_changes_between_members_as_percent_of_their_mean_size": 15.0}}}, {"quantity": "adsorption energy, in eV", "methods_and_checks": ["Plane-wave PAW in the DFT code. Sites and paths were searched on a learned potential that was corrected to each member's first method, and were converged in every semilocal one, while any hybrid's values are single points. An adsorption energy is from the clean slab and the free atom, and is negative where the atom binds. Against 26 measured adsorption energies of metal atoms, nearly all on metals, r²SCAN+rVV10's median error is 26% (0.53 eV; always guessing the measured median gives 15%), and it binds too strongly in 21. That misses our mark of 10%."], "members": [{"member": "Al(100)", "r²SCAN+rVV10": -3.575, "PBEsol": -3.776, "RPBE": -3.093}, {"member": "Al(110)", "r²SCAN+rVV10": -3.755, "PBEsol": -4.006, "RPBE": -3.229}, {"member": "Al(111)", "r²SCAN+rVV10": -2.984, "PBEsol": -3.23, "RPBE": -2.551}], "agreement": {"margin": 0.02, "all methods": {"on_each_member's_sign": {"agree": 3, "disagree": 0}, "on_each_pair's_order": {"agree": 3, "disagree": 0}}, "PBEsol against r²SCAN+rVV10": {"on_each_member's_sign": {"agree": 3, "disagree": 0}, "on_each_pair's_order": {"agree": 3, "disagree": 0}, "mean_difference": -0.233, "mean_absolute_difference_as_percent_of_the_mean_size": 6.8, "mean_absolute_difference_in_changes_between_members_as_percent_of_their_mean_size": 6.5}, "RPBE against r²SCAN+rVV10": {"on_each_member's_sign": {"agree": 3, "disagree": 0}, "on_each_pair's_order": {"agree": 3, "disagree": 0}, "mean_difference": 0.48, "mean_absolute_difference_as_percent_of_the_mean_size": 14.0, "mean_absolute_difference_in_changes_between_members_as_percent_of_their_mean_size": 12.1}}}]}